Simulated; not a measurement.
{"formula": "La2Si2O7", "space_group": "P2_1/c", "property": "Seebeck coefficient against doping and temperature", "of": {"carriers": "holes"}, "method": {"name": "Boltzmann equation at a constant relaxation time, on HSE06's bands with spin–orbit coupling, as our own script fitted them to its levels and r²SCAN's", "program": "The DFT code and BoltzTraP2 26.3.1"}, "notes": ["BoltzTraP2 interpolated the bands from 36 k-points that symmetry leaves distinct, and misses further points near the edges by about 3 meV.", "Each mass is that of one parabolic band with as many holes and the same conductivity or Seebeck coefficient.", "The values without an axis are for grains of all orientations side by side. In so low a symmetry the axes are the conductivity's principal ones, which are found anew at each doping and temperature.", "While one sign of carrier conducts, the coefficient depends on how the relaxation time changes with energy, and not on its length. The second set of values has scattering in proportion to the density of states, which in doped crystals missed measurements by more, nearly always falling short, and sometimes had the wrong sign.", "Doping only moves the Fermi level in the static crystal's bands, which is crude at 10²¹ per cm³. Phonon drag and polarons are left out, and whether the crystal can be so doped or so heated isn't calculated.", "The remaining notes are on the crystal's structure and ground state.", "The gap in r²SCAN is typically 20 to 30% too narrow, by our tests."], "caution": "Some of these results are doubtful; see the notes after them.", "structure": {"cell": {"a": 5.444, "b": 8.794, "c": 14.23, "beta": 112.09}, "sites": [["La", "4e", 0.0201, 0.189, 0.2673], ["La", "4e", 0.346, 0.1097, 0.5891], ["Si", "4e", 0.2945, 0.7431, 0.028], ["Si", "4e", 0.4113, 0.5094, 0.6795], ["O", "4e", 0.0754, 0.6529, 0.0598], ["O", "4e", 0.2277, 0.7339, 0.9077], ["O", "4e", 0.2462, 0.5856, 0.7417], ["O", "4e", 0.2738, 0.035, 0.7538], ["O", "4e", 0.3345, 0.1683, 0.1734], ["O", "4e", 0.3315, 0.5821, 0.5668], ["O", "4e", 0.4294, 0.1445, 0.4208]], "relaxed_in": "r²SCAN", "starting_structure": "a calculated one from the Materials Project"}, "values": {"net_doping_per_cm3": [1e+18, 1e+19, 1e+20, 1e+21], "seebeck_coefficient_microvolt_per_K": {"300 K": [746, 548, 349, 146], "600 K": [799, 601, 403, 204], "900 K": [845, 647, 448, 252]}, "seebeck_coefficient_with_scattering_by_density_of_states_microvolt_per_K": {"300 K": [718, 520, 322, 128], "600 K": [792, 594, 396, 200], "900 K": [841, 642, 444, 249]}, "seebeck_coefficient_by_axis_microvolt_per_K": {"best conducting": {"300 K": [740, 541, 342, 137], "600 K": [791, 593, 395, 196], "900 K": [838, 640, 442, 247]}, "second": {"300 K": [755, 557, 358, 155], "600 K": [794, 595, 396, 195], "900 K": [823, 624, 426, 226]}, "third": {"300 K": [750, 552, 354, 158], "600 K": [838, 640, 442, 248], "900 K": [897, 699, 501, 304]}}, "conductivity_over_relaxation_time_1e18_per_ohm_m_s": {"300 K": [0.0033, 0.033, 0.32, 2.7], "600 K": [0.0018, 0.018, 0.17, 1.6], "900 K": [0.0013, 0.013, 0.12, 1.2]}, "conductivity_over_relaxation_time_by_axis_1e18_per_ohm_m_s": {"best conducting": {"300 K": [0.0052, 0.051, 0.51, 4.2], "600 K": [0.0026, 0.026, 0.26, 2.3], "900 K": [0.0018, 0.018, 0.18, 1.7]}, "second": {"300 K": [0.0033, 0.033, 0.33, 2.9], "600 K": [0.0018, 0.018, 0.18, 1.6], "900 K": [0.0012, 0.012, 0.12, 1.1]}, "third": {"300 K": [0.0013, 0.013, 0.13, 1.1], "600 K": [0.00083, 0.0083, 0.083, 0.77], "900 K": [0.00075, 0.0075, 0.074, 0.72]}}, "fermi_level_below_the_valence_band_top_eV": {"300 K": [-0.18, -0.12, -0.06, 0.01], "600 K": [-0.41, -0.29, -0.17, -0.04], "900 K": [-0.65, -0.47, -0.29, -0.11]}, "conductivity_mass_in_electron_masses": {"300 K": [8.6, 8.6, 8.8, 10], "600 K": [16, 16, 16, 18], "900 K": [22, 22, 23, 24]}, "seebeck_mass_in_electron_masses": {"300 K": [7.1, 7.1, 7.0, 5.9], "600 K": [5.3, 5.3, 5.3, 5.0], "900 K": [5.1, 5.1, 5.1, 5.0]}, "highest_power_factor_over_relaxation_time_1e10_W_per_m_K2_s": {"300 K": 6.5, "600 K": 6.5, "900 K": 7.4}, "doping_at_that_power_factor_per_cm3": {"300 K": 6e+20, "600 K": 1e+21, "900 K": 1e+21}, "seebeck_coefficient_at_that_power_factor_microvolt_per_K": {"300 K": 194, "600 K": 204, "900 K": 252}, "gap_of_these_bands_eV": 6.94}, "ground_state": {"method": "r²SCAN", "program": "dft", "energy_above_hull_meV_per_atom": 5, "magnetic_order": "none"}, "notes_on_the_results": {"notes": ["The holes are so heavy that they may hop rather than move in bands, which the calculation assumes.", "The bands are r²SCAN's, corrected by a fit to HSE06's own levels at 39 k-points. Near the edges the fit misses a point that is left out of it by about 21 meV, on average.", "The bands have a gap of 6.94 eV, against a gap of 5.53 eV in r²SCAN with spin–orbit coupling. HSE06 places f bands only roughly, so these results would be unreliable if the narrow f bands of La lay near a band edge, which this calculation doesn't tell.", "Within 0.3 eV of their top, the valence bands have maxima at Γ (one valley), at the zone-boundary point k = (0.5, 0.5, 0) (one valley, 0.01 eV lower), at the zone-boundary point k = (0, 0, 0.5) (one valley, 0.02 eV lower), at a point near k = (0.17, 0, −0.33) (2 valleys, 0.08 eV lower) and further off at other points. Here k is in the reciprocal axes of the conventional cell. Near the conduction band's bottom the fit misses one of HSE06's own levels by 42 meV. Valleys with a barrier of under 15 meV between them count as one.", "The highest power factor is sought among the dopings of 10¹⁷ to 10²¹ per cm³ that give the coefficient the carriers' own sign, and leave the Fermi level within 0.5 eV of the gap. At 600 and 900 K it is still rising at one of those limits.", "The remaining notes are on the crystal's structure and ground state.", "The crystal lies 5 meV per atom above another structure of this formula, in space group P4_1."], "on_the_method": {"known_error": "In our only tests with gaps over 1 eV in r²SCAN, on three oxides and TiCoSb, whose gaps reach 2.2 eV, it fell short of all 14 measured coefficients, typically by a third."}}, "run_times": {"this_property": ["r²SCAN+SOC single point with band energies, 4 runs (44 atoms, 20 k-points): from 40 s (bands at 5 k-points) to 1.7 min (bands at 41 k-points) on 16 vCPUs (AMD EPYC), summing to 4.2 min.", "Gaussian-process model of a hybrid's correction to the bands, 4 runs: 1 to 2 s each on 4 vCPUs (AMD EPYC), summing to 7 s.", "HSE06+SOC single point with band energies, 6 runs (44 atoms, 6 k-points, light settings): from 3.0 min to 8.7 min (both of those: bands at 6 k-points) on 32 vCPUs, summing to 29 min.", "BoltzTraP2, band interpolation and Boltzmann transport (44 atoms, 66 bands, 36 irreducible k-points): 9 s on 4 vCPUs (AMD EPYC).", "BoltzTraP2, band interpolation and search for valleys (44 atoms, 66 bands, 36 irreducible k-points): 4 s on 4 vCPUs (AMD EPYC).", "Together these used 16 vCPU-hours."]}}